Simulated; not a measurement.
{"step": "CCN* → CN* + C*", "face": "NiSi(111)", "about": "Part of a survey of atoms and small clusters of C, B, Si and P, some with N or O, which a precursor or co-reactant might leave in the thermal atomic layer deposition of NiSi on itself. The slab was cut from the crystal at rev-vdW-DF2's lattice (a = 5.156, b = 3.364, c = 5.600 Å), and is 8.2 Å thick, with its lowest 57% of atoms held and Ni and Si outermost. In rev-vdW-DF2 it had the lowest surface energy, by only 1 to 3%, of 39 endings of 9 low-index faces that aren't polar, each in its smallest cell, at chemical potentials midway between those of the film's equilibria with its two neighbouring solids. In rev-vdW-DF2's tests of this slab with Cl, CO and an adatom, a finer k-mesh than the energies' moved an energy of adsorption by up to 0.01 eV (0.8%), a wider cell (where the site was the same) by 0.009 eV (0.7%), and more held layers by 0.03 eV (2.3%), where the percentages are of those energies' mean size.", "method": "Plane-wave PAW DFT in our DFT code. rev-vdW-DF2 made the structures and vibrations, from starts that learned potentials proposed, and r²SCAN+rVV10, optB88-vdW and RPBE are single points on those structures. optB88-vdW is close kin to rev-vdW-DF2, so their agreement shows little, and RPBE has no dispersion, so it binds large fragments too weakly. A star marks what is adsorbed. Each fragment is alone in its cell on a clean face, where a film that grows is crowded and rough. Energies are electronic, with no zero-point energy unless they say so. The slab is Ni42Si48, with its lowest 51 atoms held, in a cell of 1.16 nm² by 25 Å, with a dipole correction. Its k-mesh is 2×2 shifted for structures and 3×3 shifted for energies, which are extrapolated from a Gaussian smearing of 0.2 eV. Each energy had a search for lower electronic states. rev-vdW-DF2's also tested for a magnet, and the other methods have spin only where it found one. Wavenumbers are with the slab held still, so by the reduced mass the stretch of a bond to one of its atoms is too low, by up to about half where that atom is much the lighter. Reactants and products are each at their lowest found, and apart, from runs that aren't among those timed here. Atoms count as bonded within 1.22 times the sum of their covalent radii plus 0.1 Å, and hollows of different stacking aren't told apart.", "search": "The learned potential PET-MAD began 18 scans and 40 guesses with the bonds half made, and refined the lowest, which it also tried at 24 other places. Another learned potential climbed from 32 copies of the lowest tops. DFT tried 2 of the lowest paths, and a lower one may exist. Moves between sites and conformers are taken to be faster than the step. One calculator jumped between all these structures, which is the likely cause of any warning on its trajectory's energy.", "known_errors": ["Against 15 barriers of small molecules on Ru, Rh, Ir and NiAl, derived from measurements (three are those of functionals that match molecular beams, one of them RPBE), the mean absolute error was 0.41 eV (46% of the mean size) in rev-vdW-DF2, 0.50 (55%) in r²SCAN+rVV10, 0.35 (39%) in optB88-vdW and 0.16 (18%) in RPBE. On average rev-vdW-DF2 put the 7 from the gas 0.56 eV (77%) too low, the 5 splittings on the surface 0.29 eV (31%) too low and the 3 recombinations 0.28 eV (22%) too high. In rev-vdW-DF2, 29 differences between them of over 0.2 eV (0.87 on average) were 58% off, and 86% had the right sign. So rev-vdW-DF2 missed our pass mark (0.2 eV and 25%, with differences under 50% off and 85% right in sign). RPBE met it. Trends between faces are barely tested. No measured case had a halogen, a precursor or a large ligand, or was on Mo or a silicide.", "No measured case had B, Si, P, a bare cluster or a C–C scission, and the error in an energy of formation grows with each atom.", "A random 162 steps were searched again on PET-MAD alone, about three times as hard and from another seed. In rev-vdW-DF2 its top was over 0.1 eV lower (about 14% of a typical barrier) in 24, and that much higher in 11. Only 10 of the lower ones were converged saddles that lead to the products, and those were at most 0.5 eV lower.", "As a test of the program alone, VASP made r²SCAN+rVV10 single points on the same structures for 1099 steps of smaller fragments without spin. Its barriers differed from our DFT code's by a mean 0.004 eV (0.6% of their mean size), and by at most 0.03."], "outcome": "The top is a saddle that was converged on DFT's forces, with a negative curvature along its mode. DFT relaxations from its two sides gave the structures before and after it. Those could stop at 0.05 eV/Å, so either may be a shelf and no true minimum.", "top_above_the_reactants_eV": {"rev-vdW-DF2": 2.1, "r²SCAN+rVV10": 2.31, "optB88-vdW": 1.99, "RPBE": 1.86, "range": "0.45 eV, 22% of their mean size (0.32 eV without RPBE)"}, "reaction_energy_eV": {"rev-vdW-DF2": 0.6, "r²SCAN+rVV10": 0.54, "optB88-vdW": 0.61, "RPBE": 0.56, "range": "0.07 eV, 12% of their mean size (0.07 eV without RPBE)", "signs": "agree"}, "rates": {"about": "By transition-state theory, at kT/h over the highest in free energy of the top and the two sides, with no tunnelling, diffusion or count of equivalent paths. Where two fragments meet, a constant is per site, and is to be multiplied by both coverages. The adsorbate's atoms vibrate harmonically on a rigid slab, with imaginary modes and those under 50 cm⁻¹ raised to that, which understates the entropy of what is loosely bound.", "°C": [200, 300, 400], "forward": {"rev-vdW-DF2_zero_point_change_to_the_top_eV": -0.08, "rev-vdW-DF2_prefactor_over_the_top_at_300_°C_per_s": "3.1e+13", "log10_rate_constant_per_s": {"rev-vdW-DF2": [-8.1, -4.3, -1.5], "r²SCAN+rVV10": [-10.4, -6.1, -3.1], "optB88-vdW": [-7.0, -3.3, -0.7], "RPBE": [-5.5, -2.1, 0.3], "range": [4.9, 4.0, 3.4], "range_without_RPBE": [3.4, 2.8, 2.4]}}, "backward": {"rev-vdW-DF2_zero_point_change_to_the_top_eV": -0.04, "rev-vdW-DF2_prefactor_over_the_top_at_300_°C_per_s": "2.7e+13", "log10_rate_constant_per_s": {"rev-vdW-DF2": [-2.1, 0.7, 2.6], "r²SCAN+rVV10": [-5.1, -1.8, 0.6], "optB88-vdW": [-0.9, 1.7, 3.5], "RPBE": [0.0, 2.4, 4.1], "range": [5.1, 4.2, 3.5], "range_without_RPBE": [4.2, 3.5, 2.9]}}}, "in_rev-vdW-DF2": {"apart": {"CCN*": "C to 1 Ni and 2 Si; C to 1 Ni and 1 Si; N to 1 Ni and 1 Si", "C*": "C to 1 Ni and 3 Si", "CN*": "C to 1 Ni and 2 Si; N to 2 Si"}, "along_the_path": {"before": {"eV_against_the_top_on_the_structures_mesh": -2.11, "parting_C1–C2_Å": 1.42, "bonded": "C to 1 Ni and 2 Si; C to 1 Ni and 1 Si; N to 1 Ni and 1 Si"}, "top": {"eV_against_the_top_on_the_structures_mesh": 0.0, "parting_C1–C2_Å": 2.38, "bonded": "C to 1 Ni and 2 Si; C to 1 Si; N to 1 Si"}, "after": {"eV_against_the_top_on_the_structures_mesh": -0.43, "parting_C1–C2_Å": 4.1, "bonded": "C to 1 Ni and 3 Si; C to 1 Si; N to 1 Si"}}, "at_the_top": {"bonds_to_the_slab_Å": {"C1–Si(s)": [1.8, 1.81], "C1–Ni(s)": [2.08], "C2–Si(s)": [1.9], "N3–Si(s)": [1.89]}, "own_bonds_Å": {"C2–N3": 1.21}, "bader_charge_e": -2.94, "bader_charges_e": {"C1": -1.79, "C2": 0.33, "N3": -1.48}, "work_function_eV": {"clean": 4.92, "with_it": 5.07}, "d_band_centre_of_the_bonded_atoms_when_clean_eV": -2.19, "largest_move_of_a_slab_atom_Å": 0.31, "wavenumbers_cm-1": "130i 237 280 307 376 418 452 832 1780", "structure_Å": "C1 0.00 0.00 0.33; C2 0.07 -2.17 1.31; N3 -1.00 -2.67 1.55; Ni(s) 0.53 -0.82 -1.50; Si(s) -1.60 0.08 -0.48; Si(s) 1.55 0.82 -0.11; Si(s) 1.41 -2.37 -0.02; Si(s) -1.85 -3.33 0.01"}}, "doubts": ["Some of these results are doubtful; see the notes after them."], "notes_on_the_results": {"doubts": ["C* moves distant atoms of the slab by up to 0.46 Å, so its energy may include a change of the face itself."]}, "run_times": ["a search for a fragment's poses with the learned potential PET-MAD (93 atoms): 506 s on 16 vCPUs (AMD EPYC).", "a search for a step's saddles with the learned potential PET-MAD (93 atoms): 850 s on 16 vCPUs (Intel Xeon).", "rev-vdW-DF2 search for a saddle and its ends in our DFT code, with the learned potential PET-MAD choosing the steps (93 atoms): 655 s on 16 vCPUs (AMD EPYC).", "rev-vdW-DF2 relaxation of a slab in our DFT code (90 atoms): 40 s on 16 vCPUs (AMD EPYC).", "rev-vdW-DF2 single point on a slab in our DFT code, with a search for lower electronic states, 3 runs (90 to 93 atoms): 27 to 255 s each on 16 vCPUs (AMD EPYC).", "r²SCAN+rVV10 single point on a slab in our DFT code, with a search for lower electronic states, 2 runs (90 to 93 atoms): 126 to 240 s each on 16 vCPUs (AMD EPYC, Intel Xeon).", "optB88-vdW single point on a slab in our DFT code, with a search for lower electronic states, 2 runs (90 to 93 atoms): 44 to 323 s each on 16 vCPUs (AMD EPYC, Intel Xeon).", "RPBE single point on a slab in our DFT code, with a search for lower electronic states, 2 runs (90 to 93 atoms): 29 to 44 s each on 16 vCPUs (AMD EPYC, Intel Xeon).", "searches for saddles and their ends with a learned potential, and not DFT (93 atoms): 15 s on one shared H100.", "rev-vdW-DF2 force constants of an adsorbate by finite differences in our DFT code (93 atoms): 353 s on 16 vCPUs (AMD EPYC)."]}